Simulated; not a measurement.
{"formula": "SnSO4", "space_group": "Pnma", "property": "refractive index and optical absorption", "method": {"name": "r²SCAN+rVV10 by independent particles, moved to HSE06's gap, without excitons, local fields, phonons or spin–orbit coupling", "program": "dft", "known_error": "In our tests on 54 crystals with direct gaps over 1.2 eV, it missed the refractive index measured below the gap by 3% on average, while Abbe numbers were about a quarter too high, and absorption near the edge was often only half the measured."}, "notes": ["Local fields would lower the index and the absorption most for light polarised perpendicular to its layers. In our tests on four layered semiconductors, that index less the one within the layers was 0.2 to 0.6 too high, so a large birefringence may be half the real one, and a small one many times too small or of the wrong sign.", "Coordinates of k are in the reciprocal axes of the conventional cell.", "The remaining notes are on the crystal's structure and ground state.", "The gap in r²SCAN+rVV10 is typically 20 to 30% too narrow, by our tests."], "values": {"refractive_index_at_long_wavelengths": 1.86, "electronic_permittivity": 3.46, "refractive_index_at_589_nm": 1.89, "refractive_index_at_589_nm_by_polarisation": {"along a": 1.9, "along b": 1.91, "along c": 1.88}, "birefringence_at_long_wavelengths": 0.033, "birefringence_at_589_nm": 0.038, "abbe_number": 35, "onset_of_direct_absorption_at_1_per_μm_eV": 5.51, "onset_above_band_gap_eV": 0.24, "onset_of_direct_absorption_at_10_per_μm_eV": 5.83, "direct_absorption_at_589_nm_per_μm": 0, "efficiency_of_an_ideal_solar_cell_0.5_μm_thick_by_direct_absorption_percent": 0.0}, "structure": {"cell": {"a": 8.75, "b": 5.339, "c": 7.093}, "sites": [["Sn", "4c", 0.2153, 0.25, 0.2167], ["S", "4c", 0.0775, 0.25, 0.6767], ["O", "4c", 0.2014, 0.25, 0.5317], ["O", "4c", 0.4244, 0.25, 0.9036], ["O", "8d", 0.1002, 0.0229, 0.7963]], "relaxed_in": "r²SCAN+rVV10", "starting_structure": "a calculated one from the Materials Project"}, "ground_state": {"method": "r²SCAN+rVV10", "program": "dft", "energy_above_hull_meV_per_atom": 54, "magnetic_order": "none"}, "notes_on_the_results": {"notes": ["Every transition is moved up by 0.80 eV, which makes the least direct gap 5.41 eV, as in HSE06. The band gap in HSE06 is 5.27 eV, and without phonons nothing is absorbed between the two.", "The transition across r²SCAN+rVV10's least direct gap, at the zone-boundary point k = (0, 0.5, 0.5), is forbidden or nearly so: its Kane energy 2|p|²/m is under 0.01 eV. The first transition at that point whose mean Kane energy is 1 eV or more lies 0.38 eV higher.", "Some polarisation reaches 1 per μm at 5.49 eV, and at 5.77 eV all of them do, a spread of 0.29 eV. By axis, it is first reached at 5.49 eV along a, 5.77 eV along b and 5.75 eV along c.", "Up to 12 eV, the mean ε₂, smoothed, has peaks of 5.1 at 6.9 eV, 4.6 at 7.7 eV and 3.9 at 11.4 eV.", "The onsets share the error of HSE06's gap. In our tests on crystals other than halides to which it gave 4 to 6 eV, HSE06 missed 14 measured band gaps by 0.4 eV on average, nearly always too narrow, and 28 edges of absorption by as much, either way.", "The remaining notes are on the crystal's structure and ground state.", "The crystal's relaxation began in space group P2_1/c with 24 atoms in the primitive cell, and ended within 0.03 Å of the higher symmetry of space group Pnma."]}, "run_times": {"this_property": ["HSE06 single point with band energies (24 atoms, 24 k-points, bands at 2 k-points): 33 s on 16 vCPUs (AMD EPYC).", "r²SCAN+rVV10 single point with independent-particle optics, 2 runs (24 atoms, 48 k-points): 17 s (1 k-point for the optics, 46 empty bands) and 4.1 min (72 empty bands) on 16 vCPUs (AMD EPYC).", "Together these used 79 vCPU-minutes."]}}